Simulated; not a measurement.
{"formula": "Mn3O4", "space_group": "I4_1/amd", "property": "the optical frequencies, with the atoms that move in each", "method": {"name": "lattice dynamics at Γ, starting from the crystal as relaxed in r²SCANh", "program": "our DFT code", "run_in": "r²SCANh", "as_run": ["Our DFT code calculated the vibrations at Γ from displacements in r²SCANh, for the relaxed crystal, in its magnetic order and averaged over that order's domains. The force constants come from a coarser k-mesh than usual, on which soft polar vibrations come out too soft."], "in_general": "The harmonic frequencies at the zone centre of the primitive cell are calculated in the ground state's own method and magnetic order, for a metal or an insulator. They leave out the longitudinal shift, anharmonicity and the rest of the zone, so they can't show that a crystal is stable. Against 15 or more crystals' measurements, r²SCAN's and HSE06's highest frequency was typically 2 or 3% off, more if soft. Our DFT code gives the force constants, or VASP the forces on displaced atoms, from which our own scripts take them. The scripts impose the crystal's symmetry and the acoustic sum rule, and find the modes."}, "notes": ["Our DFT code calculated the vibrations at Γ from displacements in r²SCANh, for the relaxed crystal, in its magnetic order and averaged over that order's domains. The force constants come from a coarser k-mesh than usual, on which soft polar vibrations come out too soft."], "structure": {"origin_choice": 2, "cell": {"a": 5.743, "c": 9.44}, "sites": [["Mn", "4a", 0, 0.75, 0.125], ["Mn", "8d", 0, 0, 0.5], ["O", "16h", 0, 0.0281, 0.2576]], "relaxed_in": "r²SCANh", "starting_structure": "a measured one from the Crystallography Open Database"}, "values": {"lowest_optical_vibration_at_Γ_in_cm⁻¹": 125, "highest_vibration_at_Γ_without_the_longitudinal_shift_in_cm⁻¹": 664}, "notes_on_the_results": {"notes": ["Optical vibrations at Γ in cm⁻¹, each with the element that has the largest share of its kinetic energy: 125 (×2, 81% Mn), 166 (×2, 93% Mn), 171 (×2, 86% Mn), 181 (80% Mn), 189 (96% Mn), 197 (95% Mn), 225 (81% Mn), 240 (×2, 51% Mn), 279 (90% Mn), 287 (72% O), 295 (×2, 91% O), 323 (100% O), 371 (82% O), 373 (100% O), 375 (×2, 59% O), 387 (51% O), 391 (100% O), 398 (85% Mn), 469 (55% O), 471 (81% O), 486 (×2, 94% O), 489 (×2, 67% O), 521 (90% O), 582 (×2, 100% O), 597 (82% O), 608 (×2, 71% O), 630 (98% O), 642 (89% O), 664 (100% O). In a polar crystal these are the transverse frequencies.", "Each element's frequency in cm⁻¹, if one of its atoms moved in every primitive cell, all in step, with the other atoms held, as a root mean square over sites and directions: Mn 285 and O 461. The root mean square of all the frequencies at Γ, with the three acoustic ones as zero, is 395 cm⁻¹."]}, "run_times": {"this_calculation": ["Our DFT code, r²SCANh finite-difference Γ-point phonons with their ground state (14 atoms, 3×3×3 k-mesh, spin-polarised): 1.7 h on 16 vCPUs (Intel Xeon)."]}}